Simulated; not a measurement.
{"formula": "Fe2TcCl8", "space_group": "C2/m", "property": "magnetic ordering temperature, exchange couplings and magnons", "method": {"name": "r²SCAN+U+rVV10 (U = 2.5 eV on Fe) fit to collinear orders' energies, with a classical Monte Carlo", "program": "The DFT code and UppASD 6.0.2", "known_error": "On oxides and fluorides with a U it was mostly too low, and came within a quarter of the measured ordering temperature for 7 of 9 in our first test but only 1 of 11 in a second, where it gave 0.1 to 2 times the measured one, and it was far too high for a ferromagnetic iodide."}, "notes": ["The couplings are from the energies of collinear orders, with the relaxed crystal held. 22 runs were made, in cells of up to 22 atoms. The k-meshes have 16 to 36 points.", "The magnons are from linear spin-wave theory without anisotropy.", "The Curie–Weiss temperature is much rougher than an ordering temperature, and can have the wrong sign where couplings compete.", "A coupling's neighbours are the number of such pairs that an atom of its first site has, on average.", "With a U the couplings and magnons may still be too strong. Classical spins order too low, which can hide that in the temperature.", "The remaining notes are on the crystal's structure and ground state.", "r²SCAN+U+rVV10 can choose the wrong magnetic order, or give one to a crystal that really has none."], "caution": "The crystal's structure or ground state is in some doubt; see the notes after the results.", "structure": {"cell": {"a": 13.226, "b": 6.961, "c": 5.985, "beta": 90.97}, "sites": [["Fe", "4i", 0.1651, 0, 0.4205], ["Tc", "2a", 0, 0, 0], ["Cl", "4i", 0.1564, 0, 0.8116], ["Cl", "4i", 0.3239, 0, 0.3254], ["Cl", "8j", 0.0644, 0.2413, 0.2423]], "relaxed_in": "r²SCAN+U+rVV10 (U = 2.5 eV on Fe)", "starting_structure": "a calculated one from the Alexandria database"}, "values": {"neel_temperature_K": 69, "mean_field_temperature_K": 185, "curie_weiss_temperature_K": -12, "model_keeps_the_order": true, "magnon_bandwidth_meV": 49, "fastest_magnon_speed_km_per_s": 7.2, "slowest_magnon_speed_km_per_s": 2.0, "mean_spins_with_what_they_induce_μB": {"Fe": 4.0, "Tc": 3.0}, "chief_couplings": [{"pair": "Fe–Tc", "distance_Å": 3.3, "neighbours": 1, "spins": "parallel", "J_meV": 15.5}, {"pair": "Fe–Tc", "distance_Å": 4.13, "neighbours": 1, "spins": "opposed", "J_meV": -15.6}, {"pair": "Fe–Tc", "distance_Å": 6.2, "neighbours": 2, "spins": "opposed", "J_meV": -0.33}, {"pair": "Fe–Tc", "distance_Å": 6.58, "neighbours": 2, "spins": "parallel", "J_meV": 0.17}, {"pair": "Fe–Fe", "distance_Å": 4.24, "neighbours": 2, "spins": "parallel", "J_meV": 0.38}, {"pair": "Fe–Fe", "distance_Å": 4.49, "neighbours": 1, "spins": "opposed", "J_meV": -0.47}, {"pair": "Fe–Fe", "distance_Å": 5.99, "neighbours": 2, "spins": "opposed", "J_meV": 0.2}, {"pair": "Fe–Fe", "distance_Å": 6.55, "neighbours": 2, "spins": "opposed", "J_meV": -0.13}, {"pair": "Fe–Fe", "distance_Å": 6.61, "neighbours": 1, "spins": "parallel", "J_meV": -1.8}, {"pair": "Fe–Fe", "distance_Å": 7.47, "neighbours": 4, "spins": "opposed", "J_meV": -0.16}, {"pair": "Tc–Tc", "distance_Å": 5.99, "neighbours": 2, "spins": "opposed", "J_meV": -2.4}]}, "ground_state": {"method": "r²SCAN+U+rVV10", "program": "dft", "energy_above_hull_meV_per_atom": 101, "magnetic_order": "antiferromagnetic"}, "notes_on_the_results": {"notes": ["They are fitted to E = −Σ J e·e over pairs of unit vectors, so a positive J favours parallel spins. There are 14 couplings, out to 7.5 Å, which take in those of longer bonds. Of the couplings, 3 are too small to tell from none, and taken as none. The fit misses the energies by 0.09 meV per spin, where those energies span 43 meV per spin.", "All of one atom's couplings add up to: Fe +32.0, Tc +68.9 meV. In such a sum each counts as positive where it favours this order. In the model, parallel spins lie 24 meV per spin above this order, with the structure held.", "In the model this order is stable against every small turn, so no spiral, canting or other order lies lower.", "With the same couplings, quantum spins that all had one S would have mean-field and Curie–Weiss temperatures (S + 1)/S times as large as these classical ones. But the model's moments differ in size, and if the real spins do too, no such factor holds.", "The remaining notes are on the crystal's structure and ground state.", "The crystal's relaxation moved far from the starting structure.", "The crystal has moments on Tc, which has no U, and in our tests on such compounds the gap in r²SCAN+U+rVV10 was typically a third of HSE06's."]}, "run_times": {"this_property": ["r²SCAN+U+rVV10 single point, 19 runs (22 atoms, spin-polarised): from 5 s (18 k-points) to 84 s (3×3×3 k-mesh) on 16 vCPUs, summing to 6.0 min.", "r²SCAN+U+rVV10 single point, 3 runs (11 atoms, 36 k-points, spin-polarised): 26 to 38 s each on 4 vCPUs (Intel Xeon), summing to 91 s.", "UppASD, classical Heisenberg Monte Carlo temperature scan with the model's ground state and spin waves (6 spins and 50 couplings per cell, supercells of some thousands of spins): 18 s on 16 vCPUs (AMD EPYC).", "Together these used 1.8 vCPU-hours."]}}